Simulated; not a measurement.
{"formula": "OsOF4", "space_group": "P2_1/c", "property": "spin–orbit splittings at the band edges", "method": {"name": "r²SCAN with spin–orbit coupling", "program": "dft", "known_error": "In our tests on 11 semiconductors with no atom heavier than tellurium, r²SCAN's split-off energies were typically 5% under the measured ones (in Carrier and Wei, arXiv:cond-mat/0403409), while its gaps are usually too narrow, and its spin splittings have had only one test against measurement (Sakano et al., arXiv:1205.3005)."}, "notes": ["The bands, and so the gap, were made self-consistent with spin–orbit coupling, with no atom moved.", "The crystal has an inversion, which with time reversal keeps every level twofold, so no band's spins are split.", "Coordinates of k are in the reciprocal axes of the conventional cell."], "caution": "The crystal's structure or ground state is in some doubt; see the notes after the results.", "structure": {"cell": {"a": 5.203, "b": 12.421, "c": 5.554, "beta": 117.73}, "sites": [["Os", "4e", 0.0974, 0.145, 0.3198], ["O", "4e", 0.2522, 0.6187, 0.3294], ["F", "4e", 0.025, 0.2104, 0.9498], ["F", "4e", 0.2234, 0.0875, 0.6644], ["F", "4e", 0.2409, 0.0215, 0.234], ["F", "4e", 0.4567, 0.2088, 0.4194]], "relaxed_in": "r²SCAN+rVV10", "starting_structure": "a calculated one from the Materials Project"}, "values": {"r²SCAN_gap_without_the_coupling_eV": 1.01, "r²SCAN_gap_with_the_coupling_eV": 1.03, "valence_top_at": "Γ", "conduction_bottom_at": "near k = (0.09, 0, −0.34)", "valence_spin_splitting_meV": 0, "valence_spin_splitting_coefficient_α_eV_Å": 0, "conduction_spin_splitting_meV": 0, "conduction_spin_splitting_coefficient_α_eV_Å": 0}, "ground_state": {"method": "r²SCAN+rVV10", "program": "dft", "energy_above_hull_meV_per_atom": 59, "magnetic_order": "none"}, "notes_on_the_results": {"notes": ["Without the coupling, neither edge is a threefold level that lies clear of the other bands, so no split-off energy is given.", "The remaining notes are on the crystal's structure and ground state.", "The crystal lies 59 meV per atom above another structure of this formula, one built by analogy with a form of WOF₄, in space group C2/m.", "At its size, the gap in r²SCAN+rVV10 is typically 20 to 40% too narrow, by our tests, and can be under half the real one."]}, "run_times": {"this_property": ["r²SCAN single point (24 atoms, 30 k-points): 10 s on 4 vCPUs (AMD EPYC).", "r²SCAN single point (24 atoms, 147 k-points): 12 s on 16 vCPUs (AMD EPYC).", "r²SCAN single point with band energies (24 atoms, 30 k-points, bands at 93 k-points): 11 s on 16 vCPUs (AMD EPYC).", "r²SCAN single point with band energies (24 atoms, 30 k-points, bands at 15 k-points): 12 s on 4 vCPUs (AMD EPYC).", "r²SCAN+SOC single point with band energies (24 atoms, 30 k-points, with a search for the band edges over many further k-points): 37 s on 16 vCPUs (AMD EPYC).", "Together these used 17 vCPU-minutes."]}}